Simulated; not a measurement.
{"material": "amorphous Sn₅₅Zn₄₅ oxide", "nominal_atomic_percent": {"O": 60.78, "Sn": 21.57, "Zn": 17.65}, "how_its_cells_were_made": "The learned potential PET-MAD-S 1.6 cooled 6 melts of about 102 atoms (starting temperature 3200 to 3400 K) at 70 to 220 K/ps, with its pressure corrected to DFT's, to 45% of their starting temperature, and then to 300 K in a few ps. VASP, in r²SCAN+rVV10 without spin, then relaxed each glass's atoms and volume at 0 K. Springs kept the hot anions from pairing. So fast a quench leaves more disorder than a real glass has, and the composition may really crystallise or unmix.", "cell": "Number 4 of 6. One cell's values scatter about the glass's.", "atoms_in_the_cell": {"O": 62, "Sn": 22, "Zn": 18}, "structure": {"method": "A learned potential's quench, last relaxed in r²SCAN+rVV10 by our DFT code.", "cubic_cell_side_angstrom": 10.799, "positions_angstrom": {"O": [[8.36, 3.55, 2.71], [6.35, 7.09, 6.34], [10.52, 9.84, 8.14], [0.71, 4.0, 5.52], [3.89, 2.31, 3.6], [0.95, 2.52, 2.76], [1.23, 1.03, 10.33], [10.54, 9.15, 0.09], [9.42, 7.27, 7.9], [5.91, 4.11, 10.33], [3.29, 2.95, 8.56], [7.92, 0.73, 9.21], [6.04, 10.0, 7.9], [5.41, 4.05, 2.43], [10.27, 6.83, 5.34], [0.49, 3.81, 0.48], [7.51, 9.79, 0.92], [9.68, 6.17, 10.29], [8.53, 4.46, 6.73], [3.8, 8.63, 5.79], [2.86, 10.63, 8.71], [2.45, 5.57, 9.18], [5.3, 8.29, 2.52], [1.46, 0.97, 5.12], [8.45, 9.77, 6.47], [8.9, 0.15, 3.37], [3.48, 3.3, 0.4], [6.24, 3.05, 7.69], [3.4, 10.2, 3.48], [9.49, 1.33, 5.71], [6.2, 4.42, 5.06], [2.46, 4.62, 3.44], [0.64, 9.33, 5.53], [3.4, 0.87, 1.04], [6.05, 9.74, 4.84], [7.15, 5.84, 8.61], [1.38, 8.06, 8.84], [0.61, 10.15, 2.61], [7.35, 7.26, 3.73], [10.27, 1.98, 8.17], [4.04, 8.03, 8.35], [7.24, 6.38, 0.89], [8.63, 3.59, 9.74], [4.52, 6.36, 10.59], [3.35, 3.64, 5.79], [6.56, 1.58, 4.82], [0.19, 4.68, 8.33], [7.46, 8.41, 9.42], [4.58, 5.24, 7.63], [9.8, 1.29, 0.94], [5.29, 1.18, 9.85], [4.92, 9.22, 10.71], [4.22, 6.36, 4.65], [1.67, 7.56, 3.4], [9.45, 8.12, 2.25], [6.86, 2.25, 0.87], [1.8, 6.51, 6.36], [4.12, 0.73, 6.25], [5.56, 0.47, 2.4], [1.58, 6.69, 0.64], [10.53, 5.54, 3.0], [2.41, 9.08, 0.6]], "Sn": [[0.2, 7.92, 6.91], [9.04, 5.25, 8.54], [9.2, 0.44, 7.57], [4.19, 9.83, 1.67], [4.19, 9.82, 7.36], [0.69, 8.19, 1.76], [0.7, 5.43, 10.17], [4.19, 4.6, 9.55], [3.08, 7.59, 10.04], [4.43, 4.46, 4.14], [1.09, 9.95, 9.57], [3.22, 1.48, 9.9], [4.87, 0.55, 4.37], [1.05, 5.9, 4.46], [5.58, 7.83, 4.59], [10.64, 0.08, 4.45], [4.94, 2.25, 1.61], [1.99, 2.73, 4.51], [6.5, 10.15, 9.88], [7.28, 8.04, 1.9], [6.91, 2.55, 9.55], [6.49, 5.04, 6.92]], "Zn": [[7.42, 3.16, 4.3], [7.7, 10.78, 4.96], [6.33, 6.83, 10.03], [4.52, 2.5, 7.0], [7.39, 8.37, 7.38], [1.89, 4.61, 7.23], [0.94, 0.99, 1.53], [2.08, 3.84, 1.65], [10.16, 2.33, 10.1], [2.33, 9.01, 4.54], [9.33, 8.04, 9.78], [7.03, 4.51, 1.34], [10.21, 3.81, 2.25], [10.03, 3.14, 6.55], [9.38, 10.2, 1.46], [9.18, 6.77, 3.79], [3.75, 6.81, 6.77], [8.24, 1.64, 2.07]]}}, "density": {"method": "The volume that VASP's r²SCAN+rVV10 gave after the learned potential's quench.", "known_error": "It was 4% from the measured density (root mean square) in 45 oxide glasses and dense films.", "g_per_cm3": 6.3}, "thermal_conductivity": {"method": "Calculated by the harmonic theory of Allen and Feldman, in r²SCAN+rVV10 without spin, by our plane-wave PAW DFT code. That relaxed the cell's atoms again at its volume, to 0.003 eV/Å, and found its force constants by perturbation theory, at 500 eV and Γ. They were interpolated to 4×4×4 wavevectors, with the long-ranged forces of the Born charges. A mode's diffusivity sums its couplings to the others by the heat flux, and we gave that sum's delta function a Gaussian's standard deviation of 1 meV, which is four spacings of the lower half of the modes. The modes have Bose–Einstein statistics, and the structure is frozen at every temperature. Anharmonicity, the long free paths of sound waves, any electrons' heat and a film's interfaces are left out.", "known_error": "It usually reads low, and it failed its check on films. For about 55 bulk oxide glasses at room temperature, it gave a median 0.8 of the measured value, and 0.65 to 1.1 for eight in ten. About a quarter of those were measured as diffusivities, which we multiplied by our own heat capacities. For 19 oxide and nitride films the median was 0.8 too, but that range was 0.5 to 1.6, and it predicted the changes between one laboratory's films no better than assuming none. In–Zn and In–Ga–Zn oxides read 0.45 to 0.75, and no oxide of Hf or Zr could be checked. Other temperatures are nearly unchecked, and the cold values can be much lower still, as Si₃N₄'s was at 100 K.", "cautions": ["Some of these results are doubtful; see the notes after them."], "at_300_k_w_per_m_k": 0.804, "along_x_y_and_z_at_300_k_w_per_m_k": [0.803, 0.822, 0.788], "by_temperature_w_per_m_k": {"100 K": 0.442, "150 K": 0.586, "200 K": 0.687, "250 K": 0.756, "300 K": 0.804, "400 K": 0.862, "500 K": 0.894, "600 K": 0.913}, "notes_on_the_results": {"cautions": ["In this cell, the Bragg reflections are near or over our limit for a glass, so there may be some crystalline order."]}}, "dielectric_response": {"method": "Perturbation theory in r²SCAN+rVV10 by our DFT code, on a shifted 2×2×2 mesh, with the ions' part from the harmonic modes at Γ. One soft mode can dominate that part in a cell.", "known_error": "These weren't themselves checked against measurements. In 356 oxide cells both constants were a median 2% above those of a method in VASP, whose static constant erred by about 25% against measured oxides. That one was 1.6 to 1.8 times too high for five of nine films with much La or Zr, and only 0.4 to 0.6 of the four highest measured constants, those of Nb₂O₅, SrTa₂O₆, LaLuO₃ and a bismuth borate.", "electronic_dielectric_constant": 4.3, "static_dielectric_constant": 15.2, "mean_born_charges_e": {"O": -2.07, "Sn": 4.0, "Zn": 2.24}}, "notes_on_the_results": {"remarks": ["1 of the 6 melts showed Bragg peaks at first, and ended amorphous only when cooled again, faster."]}, "run_times": ["r²SCAN+rVV10 relaxation, perturbation theory with a field and Allen–Feldman sums in our DFT code (102 atoms): 653 s on 16 vCPUs (AMD EPYC)."]}